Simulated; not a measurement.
{"formula": "BiSbO4", "space_group": "C2/c", "property": "the optical frequencies, with the atoms that move in each", "method": {"name": "lattice dynamics at Γ, starting from the crystal as relaxed in RPBE", "program": "our DFT code", "run_in": "RPBE", "as_run": ["Our DFT code calculated the vibrations at Γ by perturbation theory in RPBE, for the relaxed crystal."], "in_general": "The harmonic frequencies at the zone centre of the primitive cell are calculated in the ground state's own method and magnetic order, for a metal or an insulator. They leave out the longitudinal shift, anharmonicity and the rest of the zone, so they can't show that a crystal is stable. Against 15 or more crystals' measurements, r²SCAN's and HSE06's highest frequency was typically 2 or 3% off, more if soft. Our DFT code gives the force constants, or VASP the forces on displaced atoms, from which our own scripts take them. The scripts impose the crystal's symmetry and the acoustic sum rule, and find the modes."}, "notes": ["Our DFT code calculated the vibrations at Γ by perturbation theory in RPBE, for the relaxed crystal."], "structure": {"cell": {"a": 12.299, "b": 5.012, "c": 5.752, "beta": 101.81}, "sites": [["Bi", "4e", 0, 0.2276, 0.25], ["Sb", "4c", 0.25, 0.25, 0], ["O", "8f", 0.0965, 0.0928, 0.9573], ["O", "8f", 0.1882, 0.5034, 0.7239]], "relaxed_in": "RPBE", "starting_structure": "a measured one from the Crystallography Open Database"}, "values": {"lowest_optical_vibration_at_Γ_in_cm⁻¹": 53, "highest_vibration_at_Γ_without_the_longitudinal_shift_in_cm⁻¹": 691}, "notes_on_the_results": {"notes": ["Optical vibrations at Γ in cm⁻¹, each with the element that has the largest share of its kinetic energy: 53 (100% Bi), 80 (44% Bi), 92 (99% O), 108 (47% Sb), 131 (96% Bi), 132 (97% Bi), 150 (43% O), 189 (71% O), 193 (97% O), 195 (74% Sb), 211 (98% O), 232 (78% O), 238 (83% O), 247 (75% Sb), 250 (74% Sb), 288 (64% O), 330 (100% O), 344 (100% O), 348 (85% O), 352 (98% O), 355 (100% O), 373 (56% O), 415 (100% O), 425 (100% O), 463 (92% O), 501 (100% O), 527 (100% O), 542 (95% O), 548 (93% O), 589 (96% O), 626 (97% O), 653 (100% O), 691 (100% O). In a polar crystal these are the transverse frequencies.", "Each element's frequency in cm⁻¹, if one of its atoms moved in every primitive cell, all in step, with the other atoms held, as a root mean square over sites and directions: Bi 114, Sb 237 and O 419. The root mean square of all the frequencies at Γ, with the three acoustic ones as zero, is 359 cm⁻¹."]}, "run_times": {"this_calculation": ["Our DFT code, RPBE DFPT Γ-point phonons with their ground state (12 atoms, 100 k-points): 24 s on 16 vCPUs (Intel Xeon)."]}}